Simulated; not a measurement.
{"formula": "Sr4Ir2Zn3", "space_group": "C2/m", "property": "orbital make-up of the electronic states", "method": {"name": "r²SCAN, with Löwdin's projections of the states", "program": "our DFT code", "known_error": "In our tests on 61 crystals, our DFT code and VASP agreed within 0.05 eV on a centre and 1 point on a share nine times in ten, but another choice of orbitals often changes a share by 10 to 60% of itself, and typically moves a centre by 0.1 eV, or by 0.3 for an early metal's d and 0.7 for a metal's p."}, "notes": ["Our DFT code projects the states on free atoms' orbitals, made orthogonal by Löwdin's method, and our own script averages over energy, so counts and shares are approximate.", "A shell's centre is the mean energy of the middle 80% of its filled states, over all its element's atoms, and its marks are the means around their 10% and 90% points. Its count includes its share of the bonds, so a formally empty shell has one too.", "In our tests against measurement (in arXiv:1505.05245 and arXiv:2007.11150), r²SCAN put the d states of Zn and Cd 1.6 to 3.2 eV too high.", "Energies are from the Fermi level, and states are counted down to −12 eV, or −17 for Zn 3d. A shell may have gaps between its marks, so its centre is a mean and needn't be a level. Weight in a distant band can pull a mark far out, and the centre too.", "Densities of states are of both spins, and are converged to about 5%, except beside narrow peaks and in dips. Those at the Fermi level are averaged over about 0.1 eV, so beside a steep edge they take in its tail.", "The rest of the states lies in shells that aren't named, such as most elements' outer s, or in no orbital, as between the atoms. Most metals' empty p shells aren't projected on, so their neighbours' counts and shares take in part of that weight.", "The empty d shell of Sr is projected on for the shares, and not for the counts.", "The d shell of Sr is wide enough to take in part of the neighbours' states, so its weight at the Fermi level can be too high.", "These states are calculated without spin–orbit coupling, which would split Ir 5d."], "values": {"filled_shells": {"Ir 5d": {"electrons_per_atom": 8.8, "centre_eV": -2.01, "lower_mark_eV": -3.5, "upper_mark_eV": -1.0}, "Zn 3d": {"electrons_per_atom": 10.0, "centre_eV": -7.12, "lower_mark_eV": -7.4, "upper_mark_eV": -6.9}}, "states_at_the_fermi_level_per_eV_per_atom": 0.52, "mean_states_per_eV_per_atom_in_ranges_from_the_fermi_level": {"−1.5 to 0 eV": 0.68, "−0.3 to 0 eV": 0.56, "0 to 0.3 eV": 0.5, "0 to 1.5 eV": 0.57}, "shares_at_the_fermi_level_percent": {"Sr 4d": 48, "Ir 5d": 16, "Zn 3d": 1, "the rest": 35}, "states_at_the_fermi_level_per_eV_per_atom_of_its_element": {"Sr 4d": 0.56, "Ir 5d": 0.39, "Zn 3d": 0.011}}, "structure": {"cell": {"a": 16.437, "b": 4.127, "c": 7.544, "beta": 109.28}, "sites": [["Sr", "4i", 0.2313, 0, 0.1857], ["Sr", "4i", 0.4279, 0, 0.6337], ["Ir", "4i", 0.4096, 0, 0.0479], ["Zn", "2a", 0, 0, 0], ["Zn", "4i", 0.097, 0, 0.7654]], "relaxed_in": "r²SCAN", "starting_structure": "a calculated one from the Alexandria database"}, "ground_state": {"method": "r²SCAN", "program": "our DFT code", "energy_above_hull_meV_per_atom": 54, "magnetic_order": "none"}, "notes_on_the_results": {"notes": ["Within 1.5 eV of the Fermi level the density of states, per eV and atom and averaged over about 0.1 eV, is highest (1.41) at −1.30 eV. It stays above half of that from −1.43 to −1.07 eV. Within 1.5 eV of the Fermi level it is lowest (0.39) at +1.05 eV."]}, "run_times": {"this_property": ["Our DFT code, r²SCAN single point with density of states, 2 runs (9 atoms, 405 k-points, 2,601-point k-mesh for the density of states): 77 to 80 s each on 16 vCPUs (AMD EPYC).", "Of these, the runs added for the analysis of the shells (methods run: r²SCAN) used 21 vCPU-minutes.", "Of these, the runs added for the analysis of the Fermi level (methods run: r²SCAN) used 21 vCPU-minutes.", "A calculation may also rest on runs that weren't added for it."]}}